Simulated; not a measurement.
{"formula": "CeRuSnH2", "space_group": "P6_3/mmc", "property": "relaxed structure and formation energy", "method": {"name": "r²SCAN", "program": "dft", "known_error": "On compounds other than oxides and halides in our tests, it missed measured formation enthalpies by 0.06 eV per atom and volumes by 1.6% on average. Its competing phases and elements may have used any of our builds. Put on one zero, their energies agreed within 0.13 meV per atom in nine of ten, but about one magnetic run in fifty ended in another state."}, "notes": ["A learned potential took the relaxation's first steps, and DFT finished it. No distortion of lower symmetry was looked for, except any that an order of spins or orbitals brings, so the crystal may be unstable against one.", "The values with spin–orbit coupling rest on a further run, with no atom moved and the spins started along c. All the others leave it out.", "The hull is built from a list of measured and predicted phases of these elements, in the same method. Most of those were relaxed by a learned potential and then loosely by DFT, which in a few left the potential's cell as it was.", "In our tests the cohesive energies of 22 transition metals missed by 0.4 eV per atom on average, and a compound carries its elements' errors in proportion.", "The states at the Fermi level are averaged over about 0.1 eV.", "The formation energy leaves out zero-point energy, which matters with so much hydrogen.", "The formation energy is relative to fcc Ce, hcp Ru, grey Sn and H₂ molecules.", "Our list of phases has no other structure of this formula, so none was compared.", "r²SCAN leaves the 4f electron of trivalent Ce at the Fermi level, which can make an insulator a metal. A partly filled 4f shell has several states in r²SCAN, and a calculation can end in one that is up to 0.1 eV per atom above the lowest.", "r²SCAN can give a metal moments that are too large, or that the real one lacks, and can choose the wrong order.", "The moment on Ce is the spin alone, without the orbital moment, which opposes the spin and is usually larger."], "caution": "Some of these results are doubtful; see the notes after them.", "values": {"formation_energy_eV_per_atom": -0.533, "energy_above_hull_meV_per_atom": 15, "cohesive_energy_eV_per_atom": 4.17, "band_gap_eV": 0.0, "states_at_fermi_level_per_eV_per_atom": 0.49, "unenhanced_sommerfeld_coefficient_mJ_per_K2_per_mol_of_atoms": 1.15, "density_g_per_cm3": 7.85, "volume_Å3_per_atom": 15.32, "magnetic_order": "antiferromagnetic", "kind_of_order_is_decided_in_this_method": false, "net_moment_μB_per_formula_unit": 0.0, "formation_energy_with_spin_orbit_eV_per_atom": -0.533, "band_gap_with_spin_orbit_eV": 0.0, "states_at_fermi_level_with_spin_orbit_per_eV_per_atom": 0.49, "dimensions_of_bonding": 3, "is_polar": false, "nearest_neighbours_Å": {"Ru–H": 1.72, "Sn–H": 2.6, "Ce–H": 2.65}, "neighbours": {"Ce": "6 H at 2.65 Å, 6 Ru at 3.39 Å and 6 Sn at 3.39 Å", "Ru": "2 H at 1.72 Å (180° apart), 3 Sn at 2.61 Å and 6 Ce at 3.39 Å", "Sn": "2 H at 2.60 Å, 3 Ru at 2.61 Å and 6 Ce at 3.39 Å", "H": "1 Ru at 1.72 Å, 1 Sn at 2.60 Å and 3 Ce at 2.65 Å"}, "lowest_mixture_of_other_formulas": [{"formula": "CeRuH5", "space_group": "Cc", "share_of_atoms": 0.5, "formation_energy_eV_per_atom": -0.49, "structure_is_by_analogy": true}, {"formula": "CeRuSn", "space_group": "C2/m", "share_of_atoms": 0.214, "formation_energy_eV_per_atom": -0.703, "structure_is_from": "the Materials Project"}, {"formula": "CeRu4Sn6", "space_group": "I-42m", "share_of_atoms": 0.157, "formation_energy_eV_per_atom": -0.356, "structure_is_from": "the Materials Project"}, {"formula": "CeSnH", "space_group": "Cmcm", "share_of_atoms": 0.129, "formation_energy_eV_per_atom": -0.756, "structure_is_from": "Alexandria"}], "energy_above_that_mixture_meV_per_atom": 15}, "structure": {"cell": {"a": 4.525, "c": 8.637}, "sites": [["Ce", "2a", 0, 0, 0], ["Ru", "2c", "1/3", "2/3", 0.25], ["Sn", "2d", "1/3", "2/3", 0.75], ["H", "4f", "1/3", "2/3", 0.0513]], "relaxed_in": "r²SCAN", "before_relaxation": {"source": "a calculated one, made by putting other elements into a structure from the Materials Project or the Crystallography Open Database and relaxing it with the learned potential PET-OMat", "space_group": "P6_3/mmc", "cell": {"a": 4.538, "c": 8.446}, "sites": [["Ce", "2a", 0, 0, 0], ["Ru", "2c", "1/3", "2/3", 0.25], ["Sn", "2d", "1/3", "2/3", 0.75], ["H", "4f", "1/3", "2/3", 0.0457]]}}, "notes_on_the_results": {"notes": ["Through its 6 H, Ce shares edges with 6 Ce. That count leaves out Ru and Sn.", "The magnetic order is undecided, since the lowest states are too close to rank with confidence.", "In its magnetic order, a distortion strains the crystal by up to 0.5% and shifts atoms by up to 0.02 Å, which is averaged out in the structure that is given. Before that averaging, Ce has 6 H (2 at 2.63 and 4 at 2.66 Å)."]}, "run_times": {"relaxation_and_ground_state": ["r²SCAN single point, 7 runs (10 atoms, spin-polarised): from 25 s (75 k-points) to 3.6 min (726 k-points) on 4 vCPUs (Intel Xeon), summing to 11 min.", "r²SCAN single point, 10 runs (20 atoms, spin-polarised): from 43 s (243 k-points, light settings) to 7.5 min (320 k-points) on 16 vCPUs (Intel Xeon), summing to 28 min.", "r²SCAN relaxation, 5 runs (spin-polarised): from 50 s (10 atoms, 320 k-points, 6 steps) to 8.5 min (20 atoms, 128 k-points, 9 steps) on 16 vCPUs (Intel Xeon), summing to 25 min.", "r²SCAN single point (10 atoms, 405 k-points, light settings): 8 s on 4 vCPUs (Intel Xeon).", "r²SCAN single point with band energies (20 atoms, 320 k-points, bands at 152 k-points, spin-polarised): 2.0 min on 16 vCPUs (Intel Xeon).", "r²SCAN single point with density of states (20 atoms, 72 k-points, 576-point k-mesh for the density of states, spin-polarised): 81 s on 16 vCPUs (Intel Xeon).", "r²SCAN+SOC single point with density of states (20 atoms, 72 k-points, 576-point k-mesh for the density of states): 12 min on 16 vCPUs (Intel Xeon).", "Together these used 19 vCPU-hours."]}}